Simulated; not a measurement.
{"formula": "BeP2", "space_group": "P2_1/c", "property": "Seebeck coefficient against doping and temperature", "of": {"carriers": "electrons"}, "method": {"name": "Boltzmann equation at a constant relaxation time, on r²SCAN's bands with spin–orbit coupling", "program": "The DFT code and BoltzTraP2 26.3.1", "known_error": "In our only tests with gaps over 1 eV in r²SCAN, on three oxides and TiCoSb, whose gaps reach 2.2 eV, it fell short of all 14 measured coefficients, typically by a third. Our checks add no k-points between the lines that a note describes, so a value can occasionally be off by several times what they show, above all where many bands cross near an edge, as in a supercell."}, "notes": ["Each mass is that of one parabolic band with as many electrons and the same conductivity or Seebeck coefficient.", "The values without an axis are for grains of all orientations side by side. In so low a symmetry the axes are the conductivity's principal ones, which are found anew at each doping and temperature.", "While one sign of carrier conducts, the coefficient depends on how the relaxation time changes with energy, and not on its length. The second set of values has scattering in proportion to the density of states, which in doped crystals missed measurements by more, nearly always falling short, and sometimes had the wrong sign.", "The highest power factor is sought among the dopings of 10¹⁷ to 10²¹ per cm³ that give the coefficient the carriers' own sign, and leave the Fermi level within 0.5 eV of the gap.", "Doping only moves the Fermi level in the static crystal's bands, which is crude at 10²¹ per cm³. Phonon drag and polarons are left out, and whether the crystal can be so doped or so heated isn't calculated.", "The remaining notes are on the crystal's structure and ground state.", "The gap in r²SCAN is typically 20 to 30% too narrow, by our tests."], "structure": {"cell": {"a": 8.202, "b": 6.884, "c": 7.078, "beta": 102.45}, "sites": [["Be", "4e", 0.0906, 0.2495, 0.3974], ["Be", "4e", 0.3876, 0.5944, 0.2224], ["P", "4e", 0.057, 0.7464, 0.8894], ["P", "4e", 0.2367, 0.5129, 0.4303], ["P", "4e", 0.24, 0.5105, 0.9386], ["P", "4e", 0.3889, 0.5808, 0.7213]], "relaxed_in": "r²SCAN", "starting_structure": "a guess, made by putting other elements into another crystal's structure, and relaxing or resizing it with learned potentials"}, "values": {"net_doping_per_cm3": [1e+18, 1e+19, 1e+20, 1e+21], "seebeck_coefficient_microvolt_per_K": {"300 K": [-512, -315, -137, -40], "600 K": [-604, -406, -216, -80], "900 K": [-653, -464, -271, -112]}, "seebeck_coefficient_with_scattering_by_density_of_states_microvolt_per_K": {"300 K": [-468, -272, -95, 0], "600 K": [-552, -355, -167, -30], "900 K": [-596, -407, -214, -62]}, "seebeck_coefficient_by_axis_microvolt_per_K": {"best conducting": {"300 K": [-517, -321, -145, -38], "600 K": [-613, -415, -225, -77], "900 K": [-659, -470, -275, -109]}, "second": {"300 K": [-492, -295, -109, -50], "600 K": [-567, -369, -177, -92], "900 K": [-618, -432, -242, -126]}, "third": {"300 K": [-521, -324, -140, -45], "600 K": [-608, -411, -219, -88], "900 K": [-663, -470, -276, -120]}}, "conductivity_over_relaxation_time_1e18_per_ohm_m_s": {"300 K": [0.055, 0.55, 5.3, 41], "600 K": [0.05, 0.5, 4.8, 40], "900 K": [0.046, 0.46, 4.5, 39]}, "conductivity_over_relaxation_time_by_axis_1e18_per_ohm_m_s": {"best conducting": {"300 K": [0.11, 1.1, 11, 99], "600 K": [0.11, 1.1, 11, 95], "900 K": [0.1, 1.0, 10, 91]}, "second": {"300 K": [0.039, 0.38, 3.2, 12], "600 K": [0.028, 0.27, 2.4, 13], "900 K": [0.022, 0.21, 2.0, 14]}, "third": {"300 K": [0.014, 0.14, 1.5, 11], "600 K": [0.014, 0.14, 1.3, 12], "900 K": [0.013, 0.13, 1.3, 11]}}, "undoped_seebeck_coefficient_microvolt_per_K": {"600 K": 42, "900 K": 7}, "undoped_seebeck_coefficient_with_scattering_by_density_of_states_microvolt_per_K": {"600 K": 60, "900 K": 41}, "undoped_seebeck_coefficient_by_axis_microvolt_per_K": {"best conducting": {"600 K": 43, "900 K": -4}, "second": {"600 K": 187, "900 K": 160}, "third": {"600 K": -431, "900 K": -280}}, "undoped_conductivity_over_relaxation_time_1e18_per_ohm_m_s": {"600 K": 7.1e-05, "900 K": 0.0065}, "undoped_conductivity_over_relaxation_time_by_axis_1e18_per_ohm_m_s": {"best conducting": {"600 K": 0.00016, "900 K": 0.014}, "second": {"600 K": 4.4e-05, "900 K": 0.0036}, "third": {"600 K": 1.4e-05, "900 K": 0.0013}}, "undoped_carriers_of_each_sign_per_cm3": {"600 K": 690000000000000.0, "900 K": 6.9e+16}, "fermi_level_above_the_conduction_band_bottom_eV": {"300 K": [-0.09, -0.03, 0.05, 0.27], "600 K": [-0.24, -0.12, 0.02, 0.26], "900 K": [-0.41, -0.23, -0.04, 0.24]}, "conductivity_mass_in_electron_masses": {"300 K": [0.51, 0.51, 0.54, 0.69], "600 K": [0.56, 0.57, 0.58, 0.71], "900 K": [0.62, 0.62, 0.63, 0.73]}, "seebeck_mass_in_electron_masses": {"300 K": [1.2, 1.2, 1.2, 1.3], "600 K": [1.2, 1.2, 1.2, 1.4], "900 K": [1.2, 1.2, 1.2, 1.4]}, "highest_power_factor_over_relaxation_time_1e10_W_per_m_K2_s": {"300 K": 9.9, "600 K": 26, "900 K": 49}, "doping_at_that_power_factor_per_cm3": {"300 K": 9e+19, "600 K": 3e+20, "900 K": 8e+20}, "seebeck_coefficient_at_that_power_factor_microvolt_per_K": {"300 K": -142, "600 K": -137, "900 K": -124}, "gap_of_these_bands_eV": 1.23}, "ground_state": {"method": "r²SCAN", "program": "dft", "energy_above_hull_meV_per_atom": 0, "magnetic_order": "none"}, "notes_on_the_results": {"notes": ["The bands have a gap of 1.23 eV, against a gap of 1.23 eV without spin–orbit coupling.", "Within 0.3 eV of their bottom, the conduction bands have minima at Γ (one valley), at the zone-boundary point k = (0.5, 0, 0) (one valley), at Γ (one valley, 0.24 eV higher) and at a point near k = (0.19, 0.32, 0.27) (4 valleys, 0.30 eV higher). Here k is in the reciprocal axes of the conventional cell. Valleys with a barrier of under 15 meV between them count as one. Where two bands cross, the interpolation can make the crossing look like a valley.", "The sums count the calculated bands' states within 1.2 eV of the band edges, with BoltzTraP2's limit on the Fermi function's argument (fd._FD_XMAX) set to 60. For the second set, our script finds the mean squared velocity at each energy in bins of 0.005 meV, on up to eight randomly shifted k-meshes.", "BoltzTraP2 interpolated the bands from 797 k-points that symmetry leaves distinct, and misses further points near the edges by about 1 meV. The crystal's lattice planes lie up to 8.0 Å apart, so each k-point near a band edge was put on a line of 12 across the zone, at right angles to those planes. As a check, the sums were repeated with lines of half as many, and with a Fourier series that is smoother from one line to the next, each time with other random shifts. That changes the given tables of Seebeck coefficients and conductivities by 5% or less, with a coefficient's size taken as at least 86 μV/K and at most 500.", "The undoped values hang on the gap, and the coefficient above all on the assumption that electrons and holes have the same relaxation time. At 600 and 900 K they hold only for a perfect crystal, since a real one's defects can outnumber so few carriers. At 300 K so few carriers cross the gap that they aren't given."]}, "run_times": {"this_property": ["r²SCAN+SOC single point with band energies, 3 runs (24 atoms, 24 k-points): from 39 s (bands at 40 k-points) to 1.9 min (bands at 257 k-points) on 16 vCPUs (Intel Xeon), summing to 4.5 min.", "r²SCAN+SOC single point with band energies, 2 runs (24 atoms, 24 k-points, bands at 191 k-points): 78 s to 2.9 min each on 16 vCPUs (Intel Xeon).", "BoltzTraP2, band interpolation and Boltzmann transport, 3 runs (24 atoms, 11 bands): from 9 s (599 irreducible k-points) to 11 s (797 irreducible k-points) on 4 vCPUs (AMD EPYC), summing to 31 s.", "BoltzTraP2, band interpolation and search for valleys (24 atoms, 11 bands, 421 irreducible k-points): 2 s on 4 vCPUs (AMD EPYC).", "Together these used 2.3 vCPU-hours."]}}